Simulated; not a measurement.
{"series": "Core levels after adsorption of ZrCp(NMe2)3 on metals with adsorbed O", "what_changes": "the metal, with its usual cover of O", "about": "These values are gathered from the members' own records, and the series may have further members that aren't given here. A pair of members is compared in the methods that have both. The methods disagree on it if two put it in opposite orders, each by more than any stated margin, and it's otherwise too close to tell if one is within that margin. Signs are counted likewise. A percentage is null where the mean size is within the margin. Agreement between methods doesn't show that they're right.", "quantities": [{"quantity": "Zr 3d5/2 binding energy from the Fermi level, in eV", "methods_and_checks": ["Plane-wave PAW DFT in VASP 6.6.1, as the difference of total energies with and without a core hole, corrected on a surface for the hole's periodic images. Each functional takes the same structure, which r²SCAN+rVV10 in our DFT code relaxed, mostly from a learned potential's proposal. Each element's binding energies are tied to one measured line, so the functionals' agreement on their size shows little, and it's their changes between members that test them. The runs have a frozen core, and on our test molecules r²SCAN's 2p shifts of Al, Si, P and S were on average 6 to 7% larger than all-electron PySCF's, by up to 0.6 eV, and some metals' were off by as large a share or more. A small shift whose initial- and final-state parts nearly cancel can be off by a larger one. A member with unlike atoms of an element gives the sort that its note names. Unless the quantity names an element, that atom can be of another element from one member to the next, as the one that binds comes first. Outside metals each face has its own zero, its vacuum level, so a change of binding energy between faces includes that of their potentials, and spectra wouldn't show it as it stands. Members can differ in their site and coverage, and their own records have the known errors."], "members": [{"member": "Mo(110), with half a layer of O in threefold hollows (2×1)", "note": "3d5/2 of Zr in ZrCp(NMe2)3, bonded to 3 N and 5 C, and to 2 O of the surface; its sort is unchecked against measurements", "r²SCAN": 181.0, "RPBE": 180.84, "PBEsol": 180.75}, {"member": "Ru(0001), with a quarter layer of O in hcp hollows (2×2)", "note": "3d5/2 of Zr in ZrCp(NMe2)3, bonded to 3 N and 5 C, and to O of the surface; its sort is unchecked against measurements", "r²SCAN": 180.63, "RPBE": 180.47, "PBEsol": 180.33}, {"member": "Ir(111), with a quarter layer of O in fcc hollows (2×2)", "note": "3d5/2 of Zr in ZrCp(NMe2)3, bonded to 3 N and 5 C, and to O of the surface; its sort is unchecked against measurements", "r²SCAN": 180.42, "RPBE": 180.29, "PBEsol": 180.14}], "agreement": {"margin": 0.1, "all methods": {"on_each_member's_sign": {"agree": 3, "disagree": 0}, "on_each_pair's_order": {"agree": 3, "disagree": 0}}, "RPBE against r²SCAN": {"on_each_member's_sign": {"agree": 3, "disagree": 0}, "on_each_pair's_order": {"agree": 3, "disagree": 0}, "mean_difference": -0.15, "mean_absolute_difference_as_percent_of_the_mean_size": 0.1, "mean_absolute_difference_in_changes_between_members_as_percent_of_their_mean_size": 5.2}, "PBEsol against r²SCAN": {"on_each_member's_sign": {"agree": 3, "disagree": 0}, "on_each_pair's_order": {"agree": 3, "disagree": 0}, "mean_difference": -0.277, "mean_absolute_difference_as_percent_of_the_mean_size": 0.2, "mean_absolute_difference_in_changes_between_members_as_percent_of_their_mean_size": 8.6}}}, {"quantity": "shift from free ZrCp(NMe2)3's Zr bonded to 3 N and 5 C, in eV", "methods_and_checks": ["Plane-wave PAW DFT in VASP 6.6.1, as the difference of total energies with and without a core hole, corrected on a surface for the hole's periodic images. Each functional takes the same structure, which r²SCAN+rVV10 in our DFT code relaxed, mostly from a learned potential's proposal. Each element's binding energies are tied to one measured line, so the functionals' agreement on their size shows little, and it's their changes between members that test them. The runs have a frozen core, and on our test molecules r²SCAN's 2p shifts of Al, Si, P and S were on average 6 to 7% larger than all-electron PySCF's, by up to 0.6 eV, and some metals' were off by as large a share or more. A small shift whose initial- and final-state parts nearly cancel can be off by a larger one. A member with unlike atoms of an element gives the sort that its note names. Unless the quantity names an element, that atom can be of another element from one member to the next, as the one that binds comes first. Outside metals each face has its own zero, its vacuum level, so a change of binding energy between faces includes that of their potentials, and spectra wouldn't show it as it stands. Members can differ in their site and coverage, and their own records have the known errors."], "members": [{"member": "Mo(110), with half a layer of O in threefold hollows (2×1)", "note": "3d5/2 of Zr in ZrCp(NMe2)3, bonded to 3 N and 5 C, and to 2 O of the surface; counted from free ZrCp(NMe2)3's Zr bonded to 3 N and 5 C; its sort is unchecked against measurements", "r²SCAN": 0.64, "RPBE": 0.49, "PBEsol": 0.72}, {"member": "Ru(0001), with a quarter layer of O in hcp hollows (2×2)", "note": "3d5/2 of Zr in ZrCp(NMe2)3, bonded to 3 N and 5 C, and to O of the surface; counted from free ZrCp(NMe2)3's Zr bonded to 3 N and 5 C; its sort is unchecked against measurements", "r²SCAN": 0.38, "RPBE": 0.23, "PBEsol": 0.44}, {"member": "Ir(111), with a quarter layer of O in fcc hollows (2×2)", "note": "3d5/2 of Zr in ZrCp(NMe2)3, bonded to 3 N and 5 C, and to O of the surface; counted from free ZrCp(NMe2)3's Zr bonded to 3 N and 5 C; its sort is unchecked against measurements", "r²SCAN": 0.67, "RPBE": 0.5, "PBEsol": 0.69}], "agreement": {"margin": 0.1, "all methods": {"on_each_member's_sign": {"agree": 3, "disagree": 0}, "on_each_pair's_order": {"agree": 2, "disagree": 0, "too_close_to_tell": 1}}, "RPBE against r²SCAN": {"on_each_member's_sign": {"agree": 3, "disagree": 0}, "on_each_pair's_order": {"agree": 2, "disagree": 0, "too_close_to_tell": 1}, "mean_difference": -0.157, "mean_absolute_difference_as_percent_of_the_mean_size": 27.8, "mean_absolute_difference_in_changes_between_members_as_percent_of_their_mean_size": 6.9}, "PBEsol against r²SCAN": {"on_each_member's_sign": {"agree": 3, "disagree": 0}, "on_each_pair's_order": {"agree": 2, "disagree": 0, "too_close_to_tell": 1}, "mean_difference": 0.0533, "mean_absolute_difference_as_percent_of_the_mean_size": 9.5, "mean_absolute_difference_in_changes_between_members_as_percent_of_their_mean_size": 20.7}}}, {"quantity": "N 1s binding energy from the Fermi level, in eV", "methods_and_checks": ["Plane-wave PAW DFT in VASP 6.6.1, as the difference of total energies with and without a core hole, corrected on a surface for the hole's periodic images. Each functional takes the same structure, which r²SCAN+rVV10 in our DFT code relaxed, mostly from a learned potential's proposal. Each element's binding energies are tied to one measured line, so the functionals' agreement on their size shows little, and it's their changes between members that test them. The runs have a frozen core, and on our test molecules r²SCAN's 2p shifts of Al, Si, P and S were on average 6 to 7% larger than all-electron PySCF's, by up to 0.6 eV, and some metals' were off by as large a share or more. A small shift whose initial- and final-state parts nearly cancel can be off by a larger one. A member with unlike atoms of an element gives the sort that its note names. Unless the quantity names an element, that atom can be of another element from one member to the next, as the one that binds comes first. Outside metals each face has its own zero, its vacuum level, so a change of binding energy between faces includes that of their potentials, and spectra wouldn't show it as it stands. Members can differ in their site and coverage, and their own records have the known errors."], "members": [{"member": "Mo(110), with half a layer of O in threefold hollows (2×1)", "note": "1s of N in ZrCp(NMe2)3, bonded to 2 C and Zr, and to Mo of the surface; its sort is unchecked against measurements", "r²SCAN": 397.89, "RPBE": 397.94, "PBEsol": 398.11}, {"member": "Ru(0001), with a quarter layer of O in hcp hollows (2×2)", "note": "1s of N in ZrCp(NMe2)3, bonded to 2 C and Zr, and to Ru of the surface; its sort is unchecked against measurements", "r²SCAN": 397.95, "RPBE": 398.0, "PBEsol": 398.17}, {"member": "Ir(111), with a quarter layer of O in fcc hollows (2×2)", "note": "1s of N in ZrCp(NMe2)3, bonded to 2 C and Zr; the mean of 1 at 397.23 and 2 at 397.36 in r²SCAN; its own record has a doubt; its sort is unchecked against measurements. With a hole in every cell the work function is under 2 eV, so the species probably draws too many electrons.", "r²SCAN": 397.31, "RPBE": 397.39, "PBEsol": 397.55}], "agreement": {"margin": 0.1, "all methods": {"on_each_member's_sign": {"agree": 3, "disagree": 0}, "on_each_pair's_order": {"agree": 2, "disagree": 0, "too_close_to_tell": 1}}, "RPBE against r²SCAN": {"on_each_member's_sign": {"agree": 3, "disagree": 0}, "on_each_pair's_order": {"agree": 2, "disagree": 0, "too_close_to_tell": 1}, "mean_difference": 0.06, "mean_absolute_difference_as_percent_of_the_mean_size": 0.0, "mean_absolute_difference_in_changes_between_members_as_percent_of_their_mean_size": 4.7}, "PBEsol against r²SCAN": {"on_each_member's_sign": {"agree": 3, "disagree": 0}, "on_each_pair's_order": {"agree": 2, "disagree": 0, "too_close_to_tell": 1}, "mean_difference": 0.227, "mean_absolute_difference_as_percent_of_the_mean_size": 0.1, "mean_absolute_difference_in_changes_between_members_as_percent_of_their_mean_size": 3.1}}}, {"quantity": "shift from free ZrCp(NMe2)3's N bonded to 2 C and Zr, in eV", "methods_and_checks": ["Plane-wave PAW DFT in VASP 6.6.1, as the difference of total energies with and without a core hole, corrected on a surface for the hole's periodic images. Each functional takes the same structure, which r²SCAN+rVV10 in our DFT code relaxed, mostly from a learned potential's proposal. Each element's binding energies are tied to one measured line, so the functionals' agreement on their size shows little, and it's their changes between members that test them. The runs have a frozen core, and on our test molecules r²SCAN's 2p shifts of Al, Si, P and S were on average 6 to 7% larger than all-electron PySCF's, by up to 0.6 eV, and some metals' were off by as large a share or more. A small shift whose initial- and final-state parts nearly cancel can be off by a larger one. A member with unlike atoms of an element gives the sort that its note names. Unless the quantity names an element, that atom can be of another element from one member to the next, as the one that binds comes first. Outside metals each face has its own zero, its vacuum level, so a change of binding energy between faces includes that of their potentials, and spectra wouldn't show it as it stands. Members can differ in their site and coverage, and their own records have the known errors."], "members": [{"member": "Mo(110), with half a layer of O in threefold hollows (2×1)", "note": "1s of N in ZrCp(NMe2)3, bonded to 2 C and Zr, and to Mo of the surface; counted from free ZrCp(NMe2)3's N bonded to 2 C and Zr (the mean of 3 such atoms, at 402.79 eV in r²SCAN, which lie from 402.59 to 402.92); its sort is unchecked against measurements", "r²SCAN": 0.19, "RPBE": 0.1, "PBEsol": 0.27}, {"member": "Ru(0001), with a quarter layer of O in hcp hollows (2×2)", "note": "1s of N in ZrCp(NMe2)3, bonded to 2 C and Zr, and to Ru of the surface; counted from free ZrCp(NMe2)3's N bonded to 2 C and Zr (the mean of 3 such atoms, at 402.79 eV in r²SCAN, which lie from 402.59 to 402.92); its sort is unchecked against measurements", "r²SCAN": 0.37, "RPBE": 0.28, "PBEsol": 0.48}, {"member": "Ir(111), with a quarter layer of O in fcc hollows (2×2)", "note": "1s of N in ZrCp(NMe2)3, bonded to 2 C and Zr; the mean of 1 at 0.15 and 2 at 0.27 in r²SCAN; counted from free ZrCp(NMe2)3's N bonded to 2 C and Zr (the mean of 3 such atoms, at 402.79 eV in r²SCAN, which lie from 402.59 to 402.92); its own record has a doubt; its sort is unchecked against measurements. With a hole in every cell the work function is under 2 eV, so the species probably draws too many electrons.", "r²SCAN": 0.23, "RPBE": 0.12, "PBEsol": 0.29}], "agreement": {"margin": 0.1, "all methods": {"on_each_member's_sign": {"agree": 2, "disagree": 0, "too_close_to_tell": 1}, "on_each_pair's_order": {"agree": 2, "disagree": 0, "too_close_to_tell": 1}}, "RPBE against r²SCAN": {"on_each_member's_sign": {"agree": 2, "disagree": 0, "too_close_to_tell": 1}, "on_each_pair's_order": {"agree": 2, "disagree": 0, "too_close_to_tell": 1}, "mean_difference": -0.0967, "mean_absolute_difference_as_percent_of_the_mean_size": 36.7, "mean_absolute_difference_in_changes_between_members_as_percent_of_their_mean_size": 11.1}, "PBEsol against r²SCAN": {"on_each_member's_sign": {"agree": 3, "disagree": 0}, "on_each_pair's_order": {"agree": 2, "disagree": 0, "too_close_to_tell": 1}, "mean_difference": 0.0833, "mean_absolute_difference_as_percent_of_the_mean_size": 31.6, "mean_absolute_difference_in_changes_between_members_as_percent_of_their_mean_size": 27.8}}}, {"quantity": "C 1s binding energy from the Fermi level, in eV", "methods_and_checks": ["Plane-wave PAW DFT in VASP 6.6.1, as the difference of total energies with and without a core hole, corrected on a surface for the hole's periodic images. Each functional takes the same structure, which r²SCAN+rVV10 in our DFT code relaxed, mostly from a learned potential's proposal. Each element's binding energies are tied to one measured line, so the functionals' agreement on their size shows little, and it's their changes between members that test them. The runs have a frozen core, and on our test molecules r²SCAN's 2p shifts of Al, Si, P and S were on average 6 to 7% larger than all-electron PySCF's, by up to 0.6 eV, and some metals' were off by as large a share or more. A small shift whose initial- and final-state parts nearly cancel can be off by a larger one. A member with unlike atoms of an element gives the sort that its note names. Unless the quantity names an element, that atom can be of another element from one member to the next, as the one that binds comes first. Outside metals each face has its own zero, its vacuum level, so a change of binding energy between faces includes that of their potentials, and spectra wouldn't show it as it stands. Members can differ in their site and coverage, and their own records have the known errors."], "members": [{"member": "Mo(110), with half a layer of O in threefold hollows (2×1)", "note": "1s of C in ZrCp(NMe2)3, bonded to 3 H and N; its sort is unchecked against measurements", "r²SCAN": 285.23, "RPBE": 285.22, "PBEsol": 285.18}, {"member": "Ru(0001), with a quarter layer of O in hcp hollows (2×2)", "note": "1s of C in ZrCp(NMe2)3, bonded to 3 H and N; the mean of 4 at 285.25 and 2 at 285.04 in r²SCAN; its sort is unchecked against measurements", "r²SCAN": 285.18, "RPBE": 285.18, "PBEsol": 285.14}, {"member": "Ir(111), with a quarter layer of O in fcc hollows (2×2)", "note": "1s of C in ZrCp(NMe2)3, bonded to 3 H and N; the mean of 4 at 285.29 and 2 at 284.73 in r²SCAN; its own record has a doubt; its sort is unchecked against measurements. With a hole in every cell the work function is under 2 eV, so the species probably draws too many electrons.", "r²SCAN": 285.11, "RPBE": 285.2, "PBEsol": 285.15}], "agreement": {"margin": 0.1, "all methods": {"on_each_member's_sign": {"agree": 3, "disagree": 0}, "on_each_pair's_order": {"agree": 0, "disagree": 0, "too_close_to_tell": 3}}, "RPBE against r²SCAN": {"on_each_member's_sign": {"agree": 3, "disagree": 0}, "on_each_pair's_order": {"agree": 0, "disagree": 0, "too_close_to_tell": 3}, "mean_difference": 0.0267, "mean_absolute_difference_as_percent_of_the_mean_size": 0.0, "mean_absolute_difference_in_changes_between_members_as_percent_of_their_mean_size": null}, "PBEsol against r²SCAN": {"on_each_member's_sign": {"agree": 3, "disagree": 0}, "on_each_pair's_order": {"agree": 0, "disagree": 0, "too_close_to_tell": 3}, "mean_difference": -0.0167, "mean_absolute_difference_as_percent_of_the_mean_size": 0.0, "mean_absolute_difference_in_changes_between_members_as_percent_of_their_mean_size": null}}}, {"quantity": "shift from free ZrCp(NMe2)3's C bonded to 3 H and N, in eV", "methods_and_checks": ["Plane-wave PAW DFT in VASP 6.6.1, as the difference of total energies with and without a core hole, corrected on a surface for the hole's periodic images. Each functional takes the same structure, which r²SCAN+rVV10 in our DFT code relaxed, mostly from a learned potential's proposal. Each element's binding energies are tied to one measured line, so the functionals' agreement on their size shows little, and it's their changes between members that test them. The runs have a frozen core, and on our test molecules r²SCAN's 2p shifts of Al, Si, P and S were on average 6 to 7% larger than all-electron PySCF's, by up to 0.6 eV, and some metals' were off by as large a share or more. A small shift whose initial- and final-state parts nearly cancel can be off by a larger one. A member with unlike atoms of an element gives the sort that its note names. Unless the quantity names an element, that atom can be of another element from one member to the next, as the one that binds comes first. Outside metals each face has its own zero, its vacuum level, so a change of binding energy between faces includes that of their potentials, and spectra wouldn't show it as it stands. Members can differ in their site and coverage, and their own records have the known errors."], "members": [{"member": "Mo(110), with half a layer of O in threefold hollows (2×1)", "note": "1s of C in ZrCp(NMe2)3, bonded to 3 H and N; counted from free ZrCp(NMe2)3's C bonded to 3 H and N; its sort is unchecked against measurements", "r²SCAN": -0.49, "RPBE": -0.61, "PBEsol": -0.46}, {"member": "Ru(0001), with a quarter layer of O in hcp hollows (2×2)", "note": "1s of C in ZrCp(NMe2)3, bonded to 3 H and N; the mean of 4 at -0.35 and 2 at -0.56 in r²SCAN; counted from free ZrCp(NMe2)3's C bonded to 3 H and N; its sort is unchecked against measurements", "r²SCAN": -0.42, "RPBE": -0.53, "PBEsol": -0.36}, {"member": "Ir(111), with a quarter layer of O in fcc hollows (2×2)", "note": "1s of C in ZrCp(NMe2)3, bonded to 3 H and N; the mean of 4 at 0.19 and 2 at -0.37 in r²SCAN; counted from free ZrCp(NMe2)3's C bonded to 3 H and N; its own record has a doubt; its sort is unchecked against measurements. With a hole in every cell the work function is under 2 eV, so the species probably draws too many electrons.", "r²SCAN": 0.01, "RPBE": -0.07, "PBEsol": 0.08}], "agreement": {"margin": 0.1, "all methods": {"on_each_member's_sign": {"agree": 2, "disagree": 0, "too_close_to_tell": 1}, "on_each_pair's_order": {"agree": 2, "disagree": 0, "too_close_to_tell": 1}}, "RPBE against r²SCAN": {"on_each_member's_sign": {"agree": 2, "disagree": 0, "too_close_to_tell": 1}, "on_each_pair's_order": {"agree": 2, "disagree": 0, "too_close_to_tell": 1}, "mean_difference": -0.103, "mean_absolute_difference_as_percent_of_the_mean_size": 33.7, "mean_absolute_difference_in_changes_between_members_as_percent_of_their_mean_size": 8.0}, "PBEsol against r²SCAN": {"on_each_member's_sign": {"agree": 2, "disagree": 0, "too_close_to_tell": 1}, "on_each_pair's_order": {"agree": 2, "disagree": 0, "too_close_to_tell": 1}, "mean_difference": 0.0533, "mean_absolute_difference_as_percent_of_the_mean_size": 17.4, "mean_absolute_difference_in_changes_between_members_as_percent_of_their_mean_size": 8.0}}}, {"quantity": "shift from free ZrCp(NMe2)3's C bonded to H, 2 C and Zr, in eV", "methods_and_checks": ["Plane-wave PAW DFT in VASP 6.6.1, as the difference of total energies with and without a core hole, corrected on a surface for the hole's periodic images. Each functional takes the same structure, which r²SCAN+rVV10 in our DFT code relaxed, mostly from a learned potential's proposal. Each element's binding energies are tied to one measured line, so the functionals' agreement on their size shows little, and it's their changes between members that test them. The runs have a frozen core, and on our test molecules r²SCAN's 2p shifts of Al, Si, P and S were on average 6 to 7% larger than all-electron PySCF's, by up to 0.6 eV, and some metals' were off by as large a share or more. A small shift whose initial- and final-state parts nearly cancel can be off by a larger one. A member with unlike atoms of an element gives the sort that its note names. Unless the quantity names an element, that atom can be of another element from one member to the next, as the one that binds comes first. Outside metals each face has its own zero, its vacuum level, so a change of binding energy between faces includes that of their potentials, and spectra wouldn't show it as it stands. Members can differ in their site and coverage, and their own records have the known errors."], "members": [{"member": "Mo(110), with half a layer of O in threefold hollows (2×1)", "note": "1s of C in ZrCp(NMe2)3, bonded to H, 2 C and Zr; counted from free ZrCp(NMe2)3's C bonded to H, 2 C and Zr; its own record has a doubt; its sort is unchecked against measurements", "r²SCAN": 0.16, "RPBE": 0.01, "PBEsol": 0.18}, {"member": "Ru(0001), with a quarter layer of O in hcp hollows (2×2)", "note": "1s of C in ZrCp(NMe2)3, bonded to H, 2 C and Zr; counted from free ZrCp(NMe2)3's C bonded to H, 2 C and Zr; its sort is unchecked against measurements", "r²SCAN": -0.01, "RPBE": -0.13, "PBEsol": 0.04}, {"member": "Ir(111), with a quarter layer of O in fcc hollows (2×2)", "note": "1s of C in ZrCp(NMe2)3, bonded to H, 2 C and Zr; counted from free ZrCp(NMe2)3's C bonded to H, 2 C and Zr; its sort is unchecked against measurements", "r²SCAN": 0.3, "RPBE": 0.19, "PBEsol": 0.34}], "agreement": {"margin": 0.1, "all methods": {"on_each_member's_sign": {"agree": 1, "disagree": 0, "too_close_to_tell": 2}, "on_each_pair's_order": {"agree": 3, "disagree": 0}}, "RPBE against r²SCAN": {"on_each_member's_sign": {"agree": 1, "disagree": 0, "too_close_to_tell": 2}, "on_each_pair's_order": {"agree": 3, "disagree": 0}, "mean_difference": -0.127, "mean_absolute_difference_as_percent_of_the_mean_size": 80.9, "mean_absolute_difference_in_changes_between_members_as_percent_of_their_mean_size": 12.9}, "PBEsol against r²SCAN": {"on_each_member's_sign": {"agree": 2, "disagree": 0, "too_close_to_tell": 1}, "on_each_pair's_order": {"agree": 3, "disagree": 0}, "mean_difference": 0.0367, "mean_absolute_difference_as_percent_of_the_mean_size": 23.4, "mean_absolute_difference_in_changes_between_members_as_percent_of_their_mean_size": 9.7}}}, {"quantity": "shift from the substrate's own line, of a surface atom that the species has changed, in eV", "methods_and_checks": ["Plane-wave PAW DFT in VASP 6.6.1, as the difference of total energies with and without a core hole, corrected on a surface for the hole's periodic images. Each functional takes the same structure, which r²SCAN+rVV10 in our DFT code relaxed, mostly from a learned potential's proposal. Each element's binding energies are tied to one measured line, so the functionals' agreement on their size shows little, and it's their changes between members that test them. The runs have a frozen core, and on our test molecules r²SCAN's 2p shifts of Al, Si, P and S were on average 6 to 7% larger than all-electron PySCF's, by up to 0.6 eV, and some metals' were off by as large a share or more. A small shift whose initial- and final-state parts nearly cancel can be off by a larger one. A member with unlike atoms of an element gives the sort that its note names. Unless the quantity names an element, that atom can be of another element from one member to the next, as the one that binds comes first. Outside metals each face has its own zero, its vacuum level, so a change of binding energy between faces includes that of their potentials, and spectra wouldn't show it as it stands. Members can differ in their site and coverage, and their own records have the known errors."], "members": [{"member": "Mo(110), with half a layer of O in threefold hollows (2×1)", "note": "3d5/2 of surface Mo bonded to O and 10 Mo, and to N of the species; its sort is unchecked against measurements", "r²SCAN": 0.11, "RPBE": 0.09, "PBEsol": 0.1}, {"member": "Ru(0001), with a quarter layer of O in hcp hollows (2×2)", "note": "3d5/2 of surface Ru bonded to O and 9 Ru, and to N of the species; its sort is unchecked against measurements", "r²SCAN": 0.15, "RPBE": 0.13, "PBEsol": 0.15}, {"member": "Ir(111), with a quarter layer of O in fcc hollows (2×2)", "note": "4f7/2 of surface Ir bonded to H and 9 Ir; its sort is unchecked against measurements", "r²SCAN": -0.43, "RPBE": -0.43, "PBEsol": -0.43}], "agreement": {"margin": 0.1, "all methods": {"on_each_member's_sign": {"agree": 2, "disagree": 0, "too_close_to_tell": 1}, "on_each_pair's_order": {"agree": 2, "disagree": 0, "too_close_to_tell": 1}}, "RPBE against r²SCAN": {"on_each_member's_sign": {"agree": 2, "disagree": 0, "too_close_to_tell": 1}, "on_each_pair's_order": {"agree": 2, "disagree": 0, "too_close_to_tell": 1}, "mean_difference": -0.0133, "mean_absolute_difference_as_percent_of_the_mean_size": 5.8, "mean_absolute_difference_in_changes_between_members_as_percent_of_their_mean_size": 3.4}, "PBEsol against r²SCAN": {"on_each_member's_sign": {"agree": 2, "disagree": 0, "too_close_to_tell": 1}, "on_each_pair's_order": {"agree": 2, "disagree": 0, "too_close_to_tell": 1}, "mean_difference": -0.00333, "mean_absolute_difference_as_percent_of_the_mean_size": 1.4, "mean_absolute_difference_in_changes_between_members_as_percent_of_their_mean_size": 1.7}}}]}